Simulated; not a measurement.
{"material": "amorphous Al₅₆B₂₉Ca₁₅ oxide", "family": "silicate glasses and oxynitrides", "design": {"base": "Al", "second": "B", "second_percent": 29, "third": "Ca", "third_percent": 15, "fourth": null, "fourth_percent": 0, "nitrogen": 0}, "nominal_atomic_percent": {"Al": 23.09, "B": 11.96, "Ca": 6.19, "O": 58.76}, "method": "One cell of this glass, which learned potentials quenched from the melt and DFT then relaxed. One cell's values scatter about the glass's. Springs kept the hot anions from pairing. So fast a quench leaves more disorder than a real glass has, and the composition may really crystallise or unmix. VASP then calculated the cells in r²SCAN+rVV10 at one k-point, without spin. A cell counts as relaxed if no force is over 0.15 eV/Å. A learned potential proposes how the ions follow a strain or a field, and directions in which it slides are pinned. That can leave one cell's modulus a fifth too high. The moduli are Voigt's averages, an upper bound. Neighbours are counted within 1.32 times the cation's usual distance to its three nearest anions, and their means are over the cations. The mean bond length averages each kind of bond's median. The formation energy is from the elements' crystals and molecules, whose runs had their own cutoff and k-meshes, with no correction. The electrons' responses are plain r²SCAN's. The spectrum is of independent electrons on a finer mesh, with the empty bands raised by HSE06's shift. Tauc's line is fitted where α is 30,000 to 200,000 per cm, and no gap is given where it ends well below the cells' lowest transitions. The index is at 633 nm, from ε∞ in a finite field, with that spectrum's dispersion.", "check_against_measurements": {"summary": "Against measurements on dense films and bulk glasses of oxides and oxynitrides, this method's mean error, and its root-mean-square error in a change, were: density 1% low and 5% (45 cases); Young's modulus 18% low and 21% (29 cases); index 1% high and 3% (34 cases); dielectric constant κ 3% low and 37% (76 cases); Tauc gap 13% low and 23% (31 cases, and 1 with no value). Over amorphous materials of all sorts, they were 1% high and 2% for 50 bond lengths, and 1% high and 13% for 53 coordination numbers. No formation energy or thermal conductivity was compared.", "properties": {"density": {"bar": "met", "least_change_taken_as_resolved": "12%"}, "Young's modulus": {"bar": "missed, with an error in a change of 21% (23% among films), against a bar of 11% and 64% for predicting no change", "least_change_taken_as_resolved": "26%"}, "refractive index": {"bar": "missed, with an error in a change of 4.1% among films, against a bar of 3.5% and 19% for predicting no change", "least_change_taken_as_resolved": "7%"}, "dielectric constant κ": {"bar": "missed, with an error in a change of 37% (45% among films), against a bar of 15% and 90% for predicting no change", "least_change_taken_as_resolved": "45%"}, "Tauc gap": {"bar": "missed, with an error in a change of 23%, against a bar of 9% and 39% for predicting no change", "least_change_taken_as_resolved": "26%"}, "mean bond length": {"bar": "missed, with an error in a change of 2.7% among films, against a bar of 2% and 22% for predicting no change", "least_change_taken_as_resolved": "4%"}, "mean coordination number": {"bar": "missed, with an error in a change of 13% (15% among films), against a bar of 10% and 69% for predicting no change", "least_change_taken_as_resolved": "17%"}}}, "atoms_in_the_cell": {"Al": 22, "B": 12, "Ca": 6, "O": 57}, "density_g_per_cm3": 2.734, "youngs_modulus_gpa": 89.432, "mean_coordination": 4.4, "mean_bond_length_angstrom": 1.853, "formation_energy_ev_per_atom": -3.07, "static_dielectric_constant": 7.568, "refractive_index": 1.616, "tauc_gap_ev": 6.145, "bulk_modulus_gpa": 58.935, "shear_modulus_gpa": 35.856, "electronic_dielectric_constant": 2.574, "hse06_gap_between_levels_at_gamma_ev": 5.351, "failures": [], "structure_from_the_learned_potential": {"cubic_cell_side_angstrom": 10.47, "positions_angstrom": {"Al": [[6.525, 4.07, 4.79], [6.466, 2.136, 10.346], [3.448, 8.471, 5.285], [5.891, 9.318, 0.439], [7.693, 8.926, 2.463], [4.59, 2.906, 7.86], [3.201, 2.203, 10.445], [6.088, 7.333, 4.965], [6.549, 4.768, 8.633], [4.228, 6.058, 7.487], [6.81, 1.078, 3.07], [8.228, 6.428, 3.323], [3.595, 5.053, 5.185], [4.489, 10.01, 3.28], [0.3, 8.34, 2.119], [1.27, 4.162, 7.276], [0.958, 2.421, 5.042], [0.312, 9.126, 9.417], [1.323, 10.126, 3.73], [9.365, 10.38, 4.801], [0.629, 0.967, 0.885], [4.128, 2.11, 4.916]], "B": [[4.587, 4.085, 1.179], [7.899, 2.384, 5.296], [8.519, 1.996, 0.916], [6.727, 5.094, 1.226], [3.601, 10.058, 0.612], [9.558, 5.252, 8.365], [10.282, 4.891, 4.831], [2.683, 8.227, 7.889], [6.747, 10.187, 8.753], [6.258, 7.864, 7.775], [8.728, 9.698, 7.642], [2.09, 6.739, 3.752]], "Ca": [[2.718, 6.921, 0.36], [1.733, 3.833, 2.488], [2.335, 0.75, 7.863], [8.716, 6.964, 10.434], [8.911, 2.513, 7.913], [10.35, 7.455, 6.118]], "O": [[7.277, 8.406, 0.774], [3.114, 2.801, 8.822], [5.13, 4.55, 7.549], [9.65, 5.946, 4.245], [4.798, 2.773, 0.651], [0.089, 4.288, 8.572], [5.175, 1.081, 3.922], [8.715, 1.419, 5.671], [6.231, 8.915, 8.73], [7.228, 1.894, 1.528], [0.029, 8.966, 4.138], [2.641, 5.48, 3.78], [9.155, 9.067, 8.765], [6.132, 2.853, 8.791], [7.858, 5.502, 1.846], [0.547, 8.017, 0.294], [5.82, 6.668, 8.283], [4.194, 1.74, 6.619], [6.035, 9.996, 2.174], [5.628, 4.614, 1.929], [4.845, 8.484, 4.213], [0.404, 0.9, 4.501], [8.169, 10.411, 3.438], [0.872, 10.059, 2.008], [4.495, 6.531, 5.74], [2.809, 4.899, 6.773], [6.63, 5.162, 10.346], [1.477, 8.82, 8.121], [6.629, 8.064, 6.513], [0.077, 3.711, 4.178], [2.928, 9.99, 4.405], [9.795, 6.563, 8.334], [1.023, 2.476, 6.782], [7.313, 7.888, 3.803], [4.189, 8.805, 0.331], [7.482, 3.381, 6.143], [2.549, 2.599, 4.316], [1.828, 2.233, 1.015], [3.485, 8.875, 6.986], [8.294, 2.317, 10.083], [8.267, 4.741, 8.294], [9.149, 7.735, 2.212], [3.472, 10.424, 1.893], [3.403, 4.689, 0.98], [9.66, 1.736, 1.523], [0.581, 0.359, 9.717], [7.673, 0.181, 7.875], [7.31, 2.577, 4.034], [3.385, 0.454, 10.046], [1.677, 7.231, 2.544], [6.278, 0.358, 9.898], [9.286, 9.522, 6.425], [6.876, 5.708, 4.502], [0.28, 5.099, 6.088], [3.064, 7.036, 8.47], [2.058, 7.43, 4.937], [4.798, 3.799, 4.812]]}}, "structure_relaxed_by_dft": {"cubic_cell_side_angstrom": 10.444, "positions_angstrom": {"Al": [[6.515, 4.058, 4.793], [6.449, 2.143, 10.324], [3.447, 8.443, 5.274], [5.864, 9.283, 0.405], [7.655, 8.905, 2.446], [4.58, 2.896, 7.825], [3.191, 2.219, 10.41], [6.074, 7.317, 4.95], [6.547, 4.739, 8.61], [4.225, 6.037, 7.475], [6.796, 1.082, 3.062], [8.213, 6.421, 3.324], [3.593, 5.035, 5.17], [4.485, 9.98, 3.267], [0.283, 8.327, 2.137], [1.292, 4.132, 7.282], [0.946, 2.409, 5.026], [0.299, 9.101, 9.393], [1.336, 10.109, 3.7], [9.348, 10.348, 4.772], [0.624, 0.976, 0.872], [4.108, 2.099, 4.889]], "B": [[4.569, 4.083, 1.193], [7.902, 2.379, 5.294], [8.508, 2.023, 0.926], [6.714, 5.059, 1.243], [3.575, 10.048, 0.606], [9.563, 5.24, 8.356], [10.246, 4.876, 4.842], [2.685, 8.21, 7.875], [6.725, 10.178, 8.726], [6.247, 7.843, 7.765], [8.7, 9.669, 7.602], [2.073, 6.714, 3.745]], "Ca": [[2.697, 6.912, 0.368], [1.672, 3.837, 2.464], [2.32, 0.741, 7.832], [8.7, 6.947, 10.412], [8.922, 2.508, 7.903], [10.346, 7.425, 6.119]], "O": [[7.239, 8.361, 0.763], [3.1, 2.824, 8.787], [5.133, 4.537, 7.518], [9.631, 5.945, 4.256], [4.784, 2.77, 0.653], [0.118, 4.272, 8.583], [5.168, 1.075, 3.909], [8.72, 1.412, 5.663], [6.202, 8.904, 8.715], [7.21, 1.912, 1.532], [0.037, 8.939, 4.082], [2.62, 5.45, 3.779], [9.12, 9.038, 8.729], [6.116, 2.827, 8.755], [7.852, 5.478, 1.849], [0.528, 7.996, 0.298], [5.82, 6.645, 8.282], [4.167, 1.732, 6.594], [6.021, 9.969, 2.154], [5.606, 4.61, 1.959], [4.833, 8.451, 4.183], [0.41, 0.887, 4.485], [8.154, 10.389, 3.415], [0.877, 10.04, 1.979], [4.484, 6.523, 5.728], [2.812, 4.879, 6.756], [6.601, 5.083, 10.334], [1.478, 8.808, 8.111], [6.617, 8.043, 6.502], [0.049, 3.695, 4.179], [2.927, 9.965, 4.399], [9.804, 6.554, 8.317], [1.01, 2.457, 6.767], [7.301, 7.882, 3.801], [4.155, 8.785, 0.323], [7.489, 3.383, 6.142], [2.532, 2.595, 4.288], [1.822, 2.24, 1.003], [3.488, 8.862, 6.971], [8.281, 2.339, 10.064], [8.268, 4.736, 8.288], [9.111, 7.71, 2.197], [3.462, 10.413, 1.891], [3.384, 4.687, 0.986], [9.654, 1.769, 1.536], [0.551, 0.367, 9.68], [7.65, 0.184, 7.839], [7.298, 2.573, 4.032], [3.368, 0.469, 10.008], [1.65, 7.195, 2.533], [6.263, 0.37, 9.875], [9.266, 9.485, 6.386], [6.865, 5.696, 4.497], [0.276, 5.066, 6.103], [3.062, 7.012, 8.452], [2.048, 7.411, 4.933], [4.791, 3.781, 4.806]]}}, "run_times": ["melt and quench on the learned potential PET-MAD-S 1.6 (with VASP's single points, to correct its pressure), 6 runs (97 to 102 atoms): 5,589 to 6,429 s each on 4 vCPUs (AMD EPYC).", "r²SCAN+rVV10 relaxation in VASP, 6 runs (97 to 102 atoms): 194 to 760 s each on 16 vCPUs (AMD EPYC, Intel Xeon).", "r²SCAN response to a field in VASP, 4 runs (97 to 102 atoms): 1,021 to 1,545 s each on 16 vCPUs (AMD EPYC).", "r²SCAN+rVV10 force constants in VASP, 4 runs (97 to 102 atoms): 460 to 648 s each on 16 vCPUs (AMD EPYC, Intel Xeon).", "r²SCAN+rVV10 elastic constants in VASP, 6 runs (97 to 102 atoms): 667 to 984 s each on 16 vCPUs (AMD EPYC, Intel Xeon).", "HSE06 levels in VASP, 4 runs (97 to 102 atoms): 151 to 230 s each on 16 vCPUs (AMD EPYC).", "r²SCAN optical spectrum in VASP, 4 runs (97 to 102 atoms): 513 to 798 s each on 16 vCPUs (AMD EPYC, Intel Xeon)."]}